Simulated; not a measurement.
{"formula": "FeAs2", "space_group": "Pnnm", "property": "point defect", "of": {"defect": "As vacancy"}, "method": {"name": "HSE06 supercell at one k-point, with the atoms held where r²SCAN left them after a search in PBEsol, and corrected for its size", "program": "VASP 6.6.1, with our DFT code for the band gap and the permittivities, and pydefect 0.10.1 for the correction"}, "notes": ["Charges from +3 to −1 were calculated, in a supercell of 48 atoms whose images lie 9.8 Å apart. There, at one mean-value k-point, away from Γ, VASP relaxed 18 defect structures with PBEsol, and then, with r²SCAN, the best at each charge that the defect held. A relaxation stops, often at its first step in the second functional, once it is predicted to gain under 4 meV more in the first or 8 meV in the second, and that gain is counted. One that runs out of steps may have up to 50 meV left. The size correction (after Kumagai and Oba) uses a static permittivity of 31 to 42 by axis.", "Each charge's spin was chosen at a k-point that splits degenerate levels, and in PBEsol unless another came close there, so a higher one may be the true one.", "HSE06 may make the gap of a non-magnetic compound of Fe far too wide, as it does pyrite's by over 1 eV, so levels may lie nearer one edge or both than is given."], "caution": "Some of these results are doubtful; see the notes after them.", "values": {"host_band_gap_eV": 1.31}, "structure": {"cell": {"a": 5.25, "b": 5.966, "c": 2.873}, "sites": [["Fe", "2a", 0, 0, 0], ["As", "4g", 0.1787, 0.363, 0]], "relaxed_in": "r²SCAN", "starting_structure": "a measured one from the Crystallography Open Database"}, "ground_state": {"method": "r²SCAN", "program": "our DFT code", "energy_above_hull_meV_per_atom": 0, "magnetic_order": "none"}, "notes_on_the_results": {"notes": ["VASP then ran HSE06 on four of the defect's structures and on the perfect cell, with the atoms held. Those are the states that were stable in r²SCAN or might become so, and the hybrid hasn't tested any other charge. The valence-band top is the perfect cell's highest level, moved by r²SCAN's step from its k-point to the true top, and the gap of 1.3 eV is HSE06's by our DFT code.", "As the Fermi level rises through the gap, the defect's charge seems to go from +2 to +1, then 0. (+2/+1) isn't settled, and came out 1.21 eV above the valence-band top and 0.09 eV below the conduction-band bottom. (+1/0) isn't settled: at a charge of 0, a further electron may well be held like the one before it, but this method can't show by how much. It isn't known whether the defect can turn negative.", "Counting from the valence-band top, the study from r²SCAN's energies, in the same gap, has (+2/+1) at 0.51 eV; (+1/−1) at 0.90 eV.", "At a charge of +1, with two unpaired electrons, its 3 nearest Fe (at first 2.36 Å away) move by under 0.05 Å on average, and its 3 nearest As (at first 2.49 to 2.87 Å away) move by up to 0.3 Å outwards and 0.1 Å inwards. At a charge of +2, with one unpaired electron, its 3 nearest Fe (at first 2.36 Å away) move by under 0.05 Å on average, and its 3 nearest As (at first 2.49 to 2.87 Å away) move by up to 0.3 Å outwards and 0.1 Å inwards.", "At a charge of 0, HSE06 leaves a force of 1.6 eV/Å, net of any in the perfect cell, on an atom of a localised state that misses being stable by 0.09 eV, so that state might gain up to some tenths of an eV by relaxing.", "At a charge of +2 and +1 the host's own atoms have taken moments in the hybrid, which the runs without spin lack. That can make it far too stable, so these levels and energies can't be trusted.", "These further numbers aren't settled. By HSE06's own states, at +2, +1, 0 and −1, (+1/0) lies 0.08 eV inside the conduction band.", "In r²SCAN another spin lay about as low at a charge of +2. The hybrid wasn't run with that spin, so such a charge may be more stable than it seems here.", "The remaining notes are on the crystal's structure and ground state.", "At its size, the gap in r²SCAN is typically 20 to 40% too narrow, by our tests, and can be under half the real one."], "on_the_method": {"known_error": "This sort of defect wasn't checked systematically, but donors' levels deeper than 0.1 eV were 0.3 eV from measured ones on average, and anion vacancies' 0.5 eV."}}, "run_times": {"this_property": ["Our DFT code, r²SCAN single point (6 atoms, 108 k-points): 5 s on 4 vCPUs (AMD EPYC).", "Our DFT code, HSE06 single point with band energies (6 atoms, 250 k-points, bands at 5 k-points): 1.9 min on 16 vCPUs (AMD EPYC).", "Our DFT code, r²SCAN single point with band energies (6 atoms, 250 k-points, bands at 4 k-points): 8 s on 4 vCPUs (AMD EPYC).", "Our DFT code, r²SCAN DFPT Γ-point phonons, permittivity and Born charges with their ground state (6 atoms, 440 k-points, further k-points of its own for the field's response): 33 s on 16 vCPUs (AMD EPYC).", "pydefect, finite-size charge corrections, 23 runs: 2 to 4 s each on 4 vCPUs, summing to 61 s.", "Its runs, timed or not, include those on the perfect crystal, and the semilocal search for the defect's structures."]}}